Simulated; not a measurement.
{"formula": "SnO", "space_group": "P4/nmm", "property": "a dopant's or impurity's charge states, levels and formation energy", "of": {"defect": "Ti on Sn's site"}, "series": ["Guests on Sn's site in SnO (P4/nmm)", "Ti on Sn's site in different crystals"], "results": {"r²SCAN+rVV10": {"method": {"name": "r²SCAN+rVV10 supercell at one k-point, searched from several starting structures in PBEsol, corrected for its size, and set against HSE06's band edges, with the energies of the states that are stable or nearly so from a larger supercell of 100 atoms at four k-points", "program": "VASP 6.6.1 for the supercells and the alignment of the band edges, and our DFT code for the host's permittivities, gap in HSE06 and competing phases, with our own scripts for the search, the relaxations and the size correction", "known_error": "As it's run here, against 45 measured levels of 3d metals on a site (19 in Si or Ge), this method was 0.21 eV off on average, or 17% of the gap (101% at worst), and mostly too high, where guessing mid-gap is 24% off. Any that it didn't find in the gap (8) count as at its edge. That missed our pass mark, since it often mistook the change from one guest to another. As it's run here, 30 levels of 3d metals were 0.19 eV from measured ones on average, or 22% of their mean depth, and mostly too high. Any that it didn't find in the gap (1) count as at its edge. For impurities of all sorts it missed our pass mark in Ge, since it lacked over a fifth of the levels and it often mistook the change from one guest to another: 29 levels were 24% of the gap off on average, and mostly too high. The tests of the method as it's run here weren't blind: the calculation, and our rules for which values count, were refined after results on those cases had been seen, though nothing was fitted to them. With earlier builds and no larger supercell, a blind test passed our mark on 28 levels of Ti to Cu, nearly all in tetrahedral semiconductors, whose depths were 0.18 eV from measured ones on average (21% of the mean depth), though both in gaps of over 3.5 eV were 0.8 eV too high. Formation energies were checked only for 8 interstitial 3d metals in Si, and were 0.43 eV (16%) from measured ones on average, and mostly too low.", "formation_energies": "They are VASP's, all lowered by 0.07 eV, which is our DFT code's difference from it on single points at a charge of +1, each with its own elements. That is because VASP's PAW files here are lighter."}, "values": {"host_band_gap_in_HSE06_eV": 0.27, "stable_charges": [1, 0], "further_charges_may_be_stable": true, "transition_levels": [{"charges": "+1/0", "above_valence_band_eV": null, "below_conduction_band_eV": null}], "formation_energy_with_fermi_level_at_valence_band_top_eV": {"+1": 2.05, "0": null}, "formation_energy_with_fermi_level_in_mid_gap_eV": 2.19, "growth_for_these_energies": {"favours_the_defect": "most", "chemical_potentials_from_elements_at_0_K_eV": {"Ti": -4.3, "Sn": 0.0}, "in_equilibrium_with": ["the phases into which the crystal would decompose, in its place", "solid SnO₂ from the Materials Project", "solid TiO₂ from the Materials Project"]}, "unpaired_electrons": {"+1": 1}}, "bader_charges": {"method": "Bader's partition of r²SCAN+rVV10's density in our DFT code, on VASP's structures and spins, in units of e. They are usually much smaller than formal charges.", "by_the_cell's_charge": {"+1": {"guest": 1.84, "atom_that_it_replaces": 1.33, "nearest_neighbours": [{"element": "O", "count": 4, "mean_charge": -1.32, "in_the_perfect_crystal": -1.33}]}}}, "second_code": {"method": "Our DFT code repeated the stable states in r²SCAN+rVV10 as single points on VASP's structures and spins, with its own PAW files and its own energies of the elements. It then searched each for a lower electronic state, with the spin free and the atoms held. The structures, the band edges, any change in a larger supercell and any hydrogen-like estimate are taken from the first calculation, so those aren't checked.", "formation_energy_from_the_elements_in_mid_gap": {"VASP_eV": -2.04, "dft_eV": -2.11, "difference_as_percent": -3.4}, "search_by_charge": {"+1": "It found no state more than 0.05 eV lower."}}}, "HSE06": {"method": {"name": "HSE06 supercell at one k-point, with the atoms relaxed from where r²SCAN+rVV10 left them after a search in PBEsol, and also from where the other hybrid did, and corrected for its size, with r²SCAN+rVV10's changes of energy in a larger supercell of 100 atoms at four k-points", "program": "Our DFT code, after the semilocal runs in VASP 6.6.1, with our own scripts for the search, the relaxations and the size correction", "known_error": "As it's run here, against 45 measured levels of 3d metals on a site (19 in Si or Ge), this method was 0.18 eV off on average, or 16% of the gap (101% at worst), where guessing mid-gap is 24% off. Any that it didn't find in the gap (7) count as at its edge. That missed our pass mark, since it often mistook the change from one guest to another. As it's run here, 30 levels of 3d metals were 0.18 eV from measured ones on average, or 21% of their mean depth. Any that it didn't find in the gap (5) count as at its edge. For impurities of all sorts it missed our pass mark in Ge, since it lacked over a fifth of the levels and it often mistook the change from one guest to another: 30 levels were 24% of the gap off on average, and mostly too high. The tests of the method as it's run here weren't blind: the calculation, and our rules for which values count, were refined after results on those cases had been seen, though nothing was fitted to them."}, "values": {"host_band_gap_eV": 0.33, "stable_charges": [1, 0], "further_charges_may_be_stable": true, "transition_levels": [{"charges": "+1/0", "above_valence_band_eV": null, "below_conduction_band_eV": null}]}}, "DD-RSH-CAM": {"method": {"name": "DD-RSH-CAM supercell at one k-point, with the atoms relaxed from where r²SCAN+rVV10 left them after a search in PBEsol, and also from where the other hybrid did, and corrected for its size, with r²SCAN+rVV10's changes of energy in a larger supercell of 100 atoms at four k-points", "program": "Our DFT code, after the semilocal runs in VASP 6.6.1, with our own scripts for the search, the relaxations and the size correction", "known_error": "As it's run here, against 42 measured levels of 3d metals on a site (19 in Si or Ge), this method was 0.23 eV off on average, or 19% of the gap (89% at worst), where guessing mid-gap is 24% off. Any that it didn't find in the gap (7) count as at its edge. That missed our pass mark, since it often mistook the change from one guest to another. It gave no value for 3 more. As it's run here, 27 levels of 3d metals were 0.44 eV from measured ones on average, or 51% of their mean depth. We count that as a miss. Any that it didn't find in the gap (7) count as at its edge. It gave no value for 3 more, which may be the harder ones. For impurities of all sorts it missed our pass mark in Ge, since it lacked over a fifth of the levels and it often mistook the change from one guest to another: 30 levels were 23% of the gap off on average, and mostly too high. The tests of the method as it's run here weren't blind: the calculation, and our rules for which values count, were refined after results on those cases had been seen, though nothing was fitted to them."}, "values": {"host_band_gap_eV": 0.56, "stable_charges": [1, 0], "further_charges_may_be_stable": true, "transition_levels": [{"charges": "+1/0", "above_valence_band_eV": null, "below_conduction_band_eV": null}]}}}, "formation_energy_from_the_elements_in_mid_gap": {"about": "The guest comes from its element at 0 K, and any atom that it replaces returns to its own, so no compound limits their chemical potentials. The Fermi level is in the middle of HSE06's gap, and each method has its own lowest charge there. The elements have r²SCAN's structures and magnetic orders in each method, but for weak moments and moves worth under 0.05 eV, and any change that r²SCAN found in a larger supercell is added in each. Unless it's noted otherwise, the r²SCAN and rev-vdW-DF2 values are VASP's, shifted by our DFT code's difference from it on single points in r²SCAN. The HSE06 value comes from the same code and supercells as its levels, with no dispersion forces. The rev-vdW-DF2 value comes from single points in VASP on r²SCAN's structures and spins, at each charge within 0.5 eV of the lowest in r²SCAN. HSE06's and rev-vdW-DF2's formation energies haven't been checked against measurements.", "r²SCAN+rVV10": {"program": "VASP, shifted towards our DFT code", "charge": 1, "energy_eV": -2.11}, "HSE06": {"no_value": "It isn't settled in this method."}, "rev-vdW-DF2": {"program": "VASP, shifted towards our DFT code", "charge": 1, "energy_eV": -1.76}, "agreement": {"on_the_sign": "they agree", "spread_eV": 0.35, "spread_as_percent_of_the_mean_size": 18}}, "explaining_quantities": {"about": "These are for the first supercell, and the charges that came out stable, except those whose energy is only an estimate. Each functional relaxes from the last one's structure, and stops once it's predicted to gain under 8 meV more (16 in r²SCAN, after its first step), so distances may be a few hundredths of an Å off its own minimum, or still the last one's. One k-point can split bonds that should be equal, by as much as 6% for a soft centre in a narrow gap, and so a splitting of that size doesn't show a real distortion. A guest's move off its site may be false too. Orbitals are Kohn–Sham ones at the supercell's one k-point, which misses the band edges, and count from that functional's own valence-band top with no correction for the cell's charge, so they aren't transition levels. The nearest atoms needn't all be bonded.", "host_band_edges_on_r²SCAN+rVV10's_structure_with_the_mean_potentials_aligned": {"r²SCAN+rVV10": {"valence_band_top_eV": 0.0, "conduction_band_bottom_eV": 0.03}, "HSE06": {"valence_band_top_eV": -0.16, "conduction_band_bottom_eV": 0.11}}, "host_static_permittivity_in_r²SCAN_principal_values": [12.6, 22.2, 22.2], "r²SCAN+rVV10": {"moments_and_shares": "within VASP's atomic spheres", "nearest_atoms_of_the_replaced_atom_Å": {"O": [2.22, 2.22, 2.22, 2.22]}, "by_charge": {"+1": {"nearest_atoms_Å": {"O": [1.95, 1.95, 1.96, 1.96]}, "guest_off_its_site_Å": 0.47, "largest_move_of_a_host_atom_Å": 0.08, "the_cell's_moment_μB": 1, "moment_on_the_guest_μB": 0.69, "highest_filled_orbital": {"eV": -0.37, "percent_on_the_guest": 18}, "lowest_empty_orbital": {"eV": 0.76, "percent_on_the_guest": 29}}}}, "HSE06": {"moments_and_shares": "Hirshfeld's and Voronoi's, in our DFT code", "nearest_atoms_of_the_replaced_atom_Å": {"O": [2.21, 2.21, 2.21, 2.21]}, "by_charge": {"+1": {"is_settled": false, "nearest_atoms_Å": {"O": [1.94, 1.94, 1.94, 1.95]}, "guest_off_its_site_Å": 0.51, "largest_move_of_a_host_atom_Å": 0.07, "the_cell's_moment_μB": 1, "moment_on_the_guest_μB": 0.84, "highest_filled_orbital": {"eV": -0.46, "percent_on_the_guest": 4}, "lowest_empty_orbital": {"eV": 1.17, "percent_on_the_guest": 18}}}}, "DD-RSH-CAM": {"moments_and_shares": "Hirshfeld's and Voronoi's, in our DFT code", "nearest_atoms_of_the_replaced_atom_Å": {"O": [2.2, 2.2, 2.2, 2.2]}, "by_charge": {"+1": {"is_settled": false, "nearest_atoms_Å": {"O": [1.94, 1.94, 1.95, 1.95]}, "guest_off_its_site_Å": 0.52, "largest_move_of_a_host_atom_Å": 0.06, "the_cell's_moment_μB": 1, "moment_on_the_guest_μB": 0.88, "highest_filled_orbital": {"eV": -0.45, "percent_on_the_guest": 3}, "lowest_empty_orbital": {"eV": 1.4, "percent_on_the_guest": 16}}}}}, "structure": {"host": {"relaxed_in": "r²SCAN+rVV10", "relaxed_by": "our DFT code", "origin_choice": 2, "cell": {"a": 3.795, "c": 4.767}, "sites": [["Sn", "2c", 0.25, 0.25, 0.2403], ["O", "2a", 0.75, 0.25, 0]], "starting_structure": "a measured one from the Crystallography Open Database"}, "defect_in_r²SCAN+rVV10": {"supercell_vectors_Å": [[7.589, -3.795, 4.767], [3.795, 7.589, -4.767], [-3.795, 7.589, 4.767]], "the_16_nearest_atoms_from_the_guest_by_charge_Å": {"+1": [["O", -1.85, 0.02, -0.64], ["O", 1.85, -0.01, -0.64], ["O", -0.01, -1.85, -0.63], ["O", 0.01, 1.86, -0.63], ["Sn", 1.92, 1.92, -1.84], ["Sn", 1.92, -1.92, -1.84], ["Sn", -1.92, 1.93, -1.84], ["Sn", -1.93, -1.93, -1.84], ["Sn", 3.82, 0.0, 0.49], ["Sn", 0.0, -3.83, 0.46], ["Sn", -3.83, 0.02, 0.48], ["Sn", 0.02, 3.84, 0.45], ["Sn", 1.86, 1.85, 2.92], ["Sn", -1.88, -1.85, 2.93], ["Sn", 1.84, -1.88, 2.94], ["Sn", -1.88, 1.85, 2.93]]}}}, "notes": {"on all the methods": ["Charges from +2 to −2 were calculated, in a supercell of 48 atoms whose images lie 9.7 Å apart. There, at one mean-value k-point, away from Γ, VASP relaxed 26 defect structures with PBEsol, and then, with r²SCAN+rVV10, the best at each charge that the defect held. A relaxation stops, often at its first step in the second functional, once it is predicted to gain under 4 meV more in the first or 8 meV in the second (16 after its first step), and that gain is counted. One that runs out of steps may have up to 50 meV left. The size correction (after Kumagai and Oba) uses a static permittivity of 13 to 22 by axis. That permittivity may not be converged. Of the structures in PBEsol, 12 began from random distortions, at charges of +2, +1 and 0. Where PBEsol left other forms near the best there, the lowest few were relaxed in r²SCAN+rVV10 too. That stage found no clearly lower state that is counted.", "Only the nearest neighbours are listed, so longer bonds may be left out.", "Every value leaves out spin–orbit coupling.", "The host was relaxed with its symmetry kept. On a coarser k-mesh that both codes took, VASP's gap with the supercell's PAW files differs from our DFT code's in HSE06 by +0.017 eV (+6.2%), and in DD-RSH-CAM by +0.030 eV (+8.4%).", "DD-RSH-CAM's share of exact exchange comes from the electronic permittivity in r²SCAN, and wasn't made self-consistent. Fitted to the screening in the random-phase approximation on r²SCAN's bands, its inverse range is 1.30 Å⁻¹.", "The search can still miss a lower structure. In 91 settled defects of a random sample, twelve further random starting structures at each charge that they held lowered the least energy at some Fermi level by over 0.1 eV in 11, in r²SCAN's first supercell. The median of those falls was 0.4 eV (17% of the gap), and the largest 1.9 eV. Counting unstable charges too, 27 of 424 states fell by over 0.1 eV. This record's values include no such further random structures.", "To scale any error here, 0.1 eV is 37% of this crystal's gap in HSE06. The tests and other runs of ours that the methods' notes cite mostly used earlier builds of the programs."], "on r²SCAN+rVV10": ["Aligned by the mean electrostatic potential, HSE06's valence-band top lies 0.16 eV below r²SCAN+rVV10's, and its conduction-band bottom 0.08 eV above r²SCAN+rVV10's, whose gap is 0.03 eV with the supercell's settings. Since its bands meet or nearly do, r²SCAN+rVV10's edges needn't be the same states as HSE06's, so whatever rests on them is rough. Unless it is said below, a deep level stays put while those edges move, so its depth changes by that edge's shift.", "With r²SCAN+rVV10, VASP also relaxed the states that are stable or nearly so in a larger supercell, of 100 atoms whose images lie 12.3 Å apart, and corrected them likewise. That changed their energies by +0.07 eV at +1. In that cell they and the perfect crystal were last relaxed with four k-points in place of one, which by itself changed their energies by up to 0.02 eV. The results include those changes, while the structures are the first cell's. Any other charge takes the change of the nearest one that was repeated. Counting from the valence-band top, the first cell alone gave (+1/0) not settled.", "The level (+1/0) isn't given: a further electron may well be held like the one before it, but this method can't show how deeply. It isn't known whether the defect can turn negative.", "At a charge of +1, with one unpaired electron and 80% of the atoms' spin on one Ti, it has 4 O at 1.96 Å, where Sn had 4 O at 2.22 Å, and lies 0.5 Å off the site.", "These energies put the crystal 40 meV per atom above its competing phases of other formulas, so it is taken as level with them, which narrows the chemical potentials' range or fixes them.", "Where Ti has a partly filled d or f shell, its levels are less sure, since r²SCAN misplaces such a shell.", "These further numbers aren't settled. By r²SCAN+rVV10's own states, at +2, +1, 0 and −1, (+1/0) lies 0.40 eV inside the conduction band.", "These numbers aren't settled, and are only for information. With the Fermi level at the valence-band top, the formation energy came out at 2.31 eV or less at a charge of 0. A bound isn't a run's energy, but that of the next charge with a weakly bound carrier added.", "With the Fermi level at the valence-band top, the formation energy is 4.01 eV at a charge of −1. By these runs that charge is never stable, and in a larger cell the defect may not keep it.", "O₂ is taken as no richer than at 1000 K and 1 bar, and all else is at 0 K.", "The chemical potentials rest on energies at 0 K in r²SCAN+rVV10, by our DFT code, of the elements, the host and any competing phases, each relaxed within its symmetry and searched for lower magnetic states in small cells. Those phases were picked from lists of known and predicted crystals by earlier calculations and learned potentials' estimates, so one may have been missed. Unmeasured cells that seem to be only the host with a little of the guest weren't counted."], "on HSE06": ["Our DFT code then relaxed the perfect cell and six of the defect's structures in HSE06, on the same lattice but without dispersion forces. The perfect cell's atoms moved by up to 0.02 Å, which gained 0.05 eV, and the defect's structures were given the same moves beforehand. The valence-band top and the gap of 0.33 eV are HSE06's by our DFT code for the crystal's own cell, whose atoms were relaxed likewise, but on a k-mesh and with its symmetry kept. That widened the gap by 0.06 eV.", "At each structure's end our DFT code searched for a lower electronic state, with the net spin free. The atoms were held in that search, so it can miss a state that is lower only once they have moved. For the states that count it found none more than 0.03 eV lower.", "At a charge of 0 the defect was also relaxed from the structure and spin that it has in DD-RSH-CAM, which gave no clearly lower state that it holds tightly.", "With r²SCAN+rVV10, VASP also relaxed the states that are stable or nearly so in a larger supercell, of 100 atoms whose images lie 12.3 Å apart, and corrected them likewise. That changed their energies by +0.07 eV at +1. In that cell they and the perfect crystal were last relaxed with four k-points in place of one, which by itself changed their energies by up to 0.02 eV. HSE06 wasn't run in that cell, and its energies at those charges are given the same changes. Any other charge takes the change of the nearest one that was repeated.", "As the Fermi level rises through the gap, the defect's charge goes from +1 to 0. (+1/0) isn't settled: at a charge of 0, a further electron may well be held like the one before it, but this method can't show by how much. It isn't known whether the defect can turn negative.", "Counting from the valence-band top, the study from r²SCAN+rVV10's energies, in HSE06's gap of 0.27 eV on r²SCAN's structure, has (+1/0) not settled.", "At a charge of +1, with one unpaired electron and 84% of the atoms' spin on one Ti, it has 4 O at 1.94 Å, where Sn had 4 O at 2.21 Å, and lies 0.5 Å off the site.", "The defect's own relaxation in HSE06 gained 0.03 eV at +2, 0.01 eV at +1, 0.01 eV at 0 and 0.02 eV at −1.", "Where Ti has a partly filled d or f shell, its levels are less sure, since its starting structures and spins come from semilocal functionals, and a hybrid too can misplace such a shell.", "These further numbers aren't settled. By HSE06's own states, at +2, +1, 0 and −1, (+1/0) lies 0.47 eV inside the conduction band."], "on DD-RSH-CAM": ["Our DFT code then relaxed the perfect cell and six of the defect's structures in DD-RSH-CAM, on the same lattice but without dispersion forces. The perfect cell's atoms moved by up to 0.03 Å, which gained 0.26 eV, and the defect's structures were given the same moves beforehand. The valence-band top and the gap of 0.56 eV are DD-RSH-CAM's by our DFT code for the crystal's own cell, whose atoms were relaxed likewise, but on a k-mesh and with its symmetry kept. That widened the gap by 0.20 eV. DD-RSH-CAM's share of exact exchange falls from 100% at short range to 13% at long range, which is the inverse of the crystal's electronic permittivity, and is half way between at 0.4 Å.", "At each structure's end our DFT code searched for a lower electronic state, with the net spin free. The atoms were held in that search, so it can miss a state that is lower only once they have moved. At a charge of +2 it found a state 0.05 eV lower, with a net moment of 0.0 μB, which isn't counted, since a carrier is in a band or a wide orbital there, which gains too much by exchange with itself in so small a cell. At a charge of 0 the state that counts is that search's, with opposed moments and no net spin, and lies 0.13 eV below the state with no net spin from which the search began, which is part of its gain on relaxing.", "At a charge of 0 the defect was also relaxed from the structure and spin that it has in HSE06, which gave no clearly lower state that it holds tightly.", "With r²SCAN+rVV10, VASP also relaxed the states that are stable or nearly so in a larger supercell, of 100 atoms whose images lie 12.3 Å apart, and corrected them likewise. That changed their energies by +0.07 eV at +1. In that cell they and the perfect crystal were last relaxed with four k-points in place of one, which by itself changed their energies by up to 0.02 eV. DD-RSH-CAM wasn't run in that cell, and its energies at those charges are given the same changes. Any other charge takes the change of the nearest one that was repeated.", "As the Fermi level rises through the gap, the defect's charge goes from +1 to 0. (+1/0) isn't settled: at a charge of 0, a further electron may well be held like the one before it, but this method can't show by how much. It isn't known whether the defect can turn negative.", "Counting from the valence-band top, the study from r²SCAN+rVV10's energies, in HSE06's gap of 0.3 eV, has (+1/0) not settled.", "At a charge of +1, with one unpaired electron and 87% of the atoms' spin on one Ti, it has 4 O at 1.94 Å, where Sn had 4 O at 2.20 Å, and lies 0.5 Å off the site.", "The defect's own relaxation in DD-RSH-CAM gained 0.04 eV at +2, 0.02 eV at +1, 0.15 eV at 0 and 0.03 eV at −1.", "Where Ti has a partly filled d or f shell, its levels are less sure, since its starting structures and spins come from semilocal functionals, and a hybrid too can misplace such a shell.", "These further numbers aren't settled. By DD-RSH-CAM's own states, at +2, +1, 0 and −1, (+1/0) lies 0.35 eV inside the conduction band.", "In our tests on oxides of Zn, Cd or main-group metals, DD-RSH-CAM's gap was usually wider than the measured one, in nine of them by 0.7 eV on average. So this gap may be too wide, and levels may lie nearer one edge or both than is given."]}, "run_times": ["HSE06 single point, with a search for lower states, in our DFT code (48 atoms): 163 s on 8 vCPUs (AMD EPYC).", "HSE06 relaxation, with a search for lower states, in our DFT code, 7 runs (48 atoms): 127 to 1,783 s each on 8 vCPUs (AMD EPYC, Intel Xeon).", "HSE06 band edges of the host in our DFT code (4 atoms): 5 s on 16 vCPUs (AMD EPYC).", "HSE06 relaxation of the host's own cell in our DFT code (4 atoms): 30 s on 8 vCPUs (Intel Xeon).", "HSE06 band edges of the host in our DFT code (4 atoms): 15 s on 8 vCPUs (AMD EPYC).", "DD-RSH-CAM single point, with a search for lower states, in our DFT code (48 atoms): 249 s on 8 vCPUs (AMD EPYC).", "DD-RSH-CAM relaxation, with a search for lower states, in our DFT code, 7 runs (48 atoms): 233 to 3,234 s each on 8 vCPUs (AMD EPYC, Intel Xeon).", "DD-RSH-CAM band edges of the host in our DFT code (4 atoms): 12 s on 16 vCPUs (AMD EPYC).", "DD-RSH-CAM relaxation of the host's own cell in our DFT code (4 atoms): 20 s on 8 vCPUs (AMD EPYC).", "DD-RSH-CAM band edges of the host in our DFT code (4 atoms): 45 s on 8 vCPUs (Intel Xeon).", "HSE06 single point of a reference in our DFT code, 2 runs (2 atoms): 22 to 37 s each on 8 vCPUs (AMD EPYC).", "r²SCAN+rVV10 single point, with a search for lower states, in our DFT code, 2 runs (48 atoms): 29 to 56 s each on 8 vCPUs (AMD EPYC).", "r²SCAN+rVV10 single point of a reference in our DFT code, 2 runs (2 atoms): 4 to 19 s each on 8 vCPUs (Intel Xeon)."]}